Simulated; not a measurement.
{"formula": "Gd2Co7B3", "space_group": "P6/mmm", "property": "electric field gradients and quadrupole couplings", "method": {"name": "r²SCAN", "program": "dft", "known_error": "In our tests on 74 crystals, none a known magnet or with a U, 83 quadrupole couplings lay typically 10% from the measured ones, but small ones can be far off, and in four salts with nearly degenerate d orbitals Fe's Mössbauer splittings were mostly 1.6 to 3 times too large."}, "notes": ["The gradients are for atoms at rest. Vzz is the tensor's principal value of largest size. A coupling is the size of eQVzz/h, for the isotope's tabulated quadrupole moment Q (Stone, IAEA, INDC(NDS)-0833, 2021). A site's number counts its element's sites in the structure's order.", "Spin–orbit coupling is left out, which can move the gradients at and beside Gd. In our tests it moved some heavy elements' by next to nothing, and Bi's in Bi₂Se₃ by over half.", "The gradient at Gd1, Gd2 and Gd3 is less sure than the known error says: in our tests on three metals, Gd's was 0.4 to 1.6 times the measured one.", "The gradients are those of the magnetic state, whose order, uneven filling of the orbitals or slight distortion can give a site a gradient or an asymmetry that the structure's symmetry forbids. Where it makes a site's atoms differ, the largest is given. An NQR line leaves out the hyperfine field of that order, which would split it.", "The remaining notes are on the crystal's structure and ground state.", "r²SCAN puts the magnetic metals Cr, Fe and Co too low in energy beside many of their compounds, so one that has been made can seem unstable, most of all where that element is among its competing phases.", "r²SCAN can give a metal moments that are too large, or that the real one lacks, and can choose the wrong order."], "caution": "Some of these results are doubtful; see the notes after them.", "structure": {"cell": {"a": 5.061, "c": 12.584}, "sites": [["Gd", "1a", 0, 0, 0], ["Gd", "1b", 0, 0, 0.5], ["Gd", "2e", 0, 0, 0.2639], ["Co", "2c", "1/3", "2/3", 0], ["Co", "6i", 0.5, 0, 0.1538], ["Co", "6i", 0.5, 0, 0.3854], ["B", "2d", "1/3", "2/3", 0.5], ["B", "4h", "1/3", "2/3", 0.2714]], "relaxed_in": "r²SCAN", "starting_structure": "a calculated one from the Open Quantum Materials Database"}, "values": {"sites": {"Gd1": {"Vzz_1e21_V_per_m2": 11.3, "asymmetry": 0.0, "isotope": "155Gd", "quadrupole_coupling_size_MHz": 347, "highest_NQR_line_MHz": 174}, "Gd2": {"Vzz_1e21_V_per_m2": 40.4, "asymmetry": 0.0, "isotope": "155Gd", "quadrupole_coupling_size_MHz": 1242, "highest_NQR_line_MHz": 621}, "Gd3": {"Vzz_1e21_V_per_m2": 26.7, "asymmetry": 0.0, "isotope": "155Gd", "quadrupole_coupling_size_MHz": 821, "highest_NQR_line_MHz": 410}, "Co1": {"Vzz_1e21_V_per_m2": -4.8, "asymmetry": 0.0, "isotope": "59Co", "quadrupole_coupling_size_MHz": 48.8, "highest_NQR_line_MHz": 10.5}, "Co2": {"Vzz_1e21_V_per_m2": 1.75, "asymmetry": 0.32, "isotope": "59Co", "quadrupole_coupling_size_MHz": 17.8, "highest_NQR_line_MHz": 3.77}, "Co3": {"Vzz_1e21_V_per_m2": -2.56, "asymmetry": 0.7, "isotope": "59Co", "quadrupole_coupling_size_MHz": 26.0, "highest_NQR_line_MHz": 5.28}, "B1": {"Vzz_1e21_V_per_m2": -0.03}, "B2": {"Vzz_1e21_V_per_m2": -0.26, "asymmetry": 0.0, "Vzz_axis": "along c", "isotope": "11B", "quadrupole_coupling_size_MHz": 0.26, "highest_NQR_line_MHz": 0.13}}}, "ground_state": {"method": "r²SCAN", "program": "dft", "energy_above_hull_meV_per_atom": 38, "magnetic_order": "ferrimagnetic", "kind_of_order_is_decided_in_this_method": false}, "notes_on_the_results": {"notes": ["By Löwdin's projections, B1's p orbital along the axis of Vzz holds 0.90 electrons, and the two across it 0.92 each on average; B2's p orbital along the axis of Vzz holds 0.96 electrons, and the two across it 0.92 each on average. These counts move charge from anions to cations, so they compare only between sites with like neighbours, and to about 0.03 electron. In our tests an imbalance of under 0.2 electron followed the gradient poorly.", "At Gd1, Gd2, Gd3, Co1, Co2 and Co3, a coarser mesh of k-points may change the gradient by up to a quarter, or by 0.04 × 10²¹ V/m² where it is small.", "At B1 the asymmetry comes out as 0.00, with Vzz along c, and 11B's coupling and highest NQR line as 0.031 and 0.016 MHz. Only Vzz is given as a value, and it shows only that the gradient is near zero, since in a metal so small a one may be mostly the k-mesh's noise.", "The remaining notes are on the crystal's structure and ground state.", "The magnetic order is undecided, since the lowest states are too close to rank with confidence."]}, "run_times": {"this_property": ["r²SCAN single point with electric field gradients, 2 runs (24 atoms, spin-polarised): 71 s (400 k-points) and 1.7 min (845 k-points) on 16 vCPUs (AMD EPYC).", "r²SCAN single point (24 atoms, 400 k-points, spin-polarised): 88 s on 16 vCPUs (AMD EPYC).", "Together these used 69 vCPU-minutes."]}}